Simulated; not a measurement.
{"formula": "BaHCl", "space_group": "P4/nmm", "property": "effective masses", "method": {"name": "r²SCAN without spin–orbit coupling or phonons, as the bare bands' conductivity masses, averaged over each edge's carriers at 300 K", "program": "The DFT code and BoltzTraP2 26.3.1", "known_error": "In our tests against HSE06 with spin–orbit coupling, r²SCAN's mean masses were 8% off for the electrons of 12 semiconductors and 13% off for the holes of nine, which were mostly too light."}, "notes": ["A carrier's mass is the harmonic mean over directions.", "The distance to the next band is the least at one k-point, among the states within 0.1 eV of the edge.", "The remaining notes are on the crystal's structure and ground state.", "The gap in r²SCAN is typically 20 to 30% too narrow, by our tests."], "structure": {"origin_choice": 2, "cell": {"a": 4.401, "c": 7.233}, "sites": [["Ba", "2c", 0.25, 0.25, 0.2075], ["H", "2a", 0.75, 0.25, 0], ["Cl", "2c", 0.25, 0.25, 0.654]], "relaxed_in": "r²SCAN", "starting_structure": "a measured one from the Crystallography Open Database"}, "values": {"electron_mass_mₑ": 0.56, "electron_masses_by_direction_mₑ": {"in the ab plane": 0.48, "along c": 0.8}, "electron_density_of_states_mass_mₑ": 0.57, "effective_density_of_conduction_states_at_300_K_per_cm3": 1.1e+19, "conduction_bottom_at": "Z", "distance_to_the_next_conduction_band_eV": 1.1, "hole_mass_mₑ": 1.9, "hole_masses_by_direction_mₑ": {"in the ab plane": 9.2, "along c": 0.71}, "hole_density_of_states_mass_mₑ": 4.2, "effective_density_of_valence_states_at_300_K_per_cm3": 2.2e+20, "valence_top_at": "Z", "distance_to_the_next_valence_band_eV": 0.11}, "ground_state": {"method": "r²SCAN", "program": "dft", "energy_above_hull_meV_per_atom": 0, "magnetic_order": "none"}, "run_times": {"this_property": ["r²SCAN single point with band energies, 3 runs (6 atoms, 64 k-points): from 6 s (bands at 50 k-points) to 11 s (bands at 164 k-points) on 4 vCPUs (AMD EPYC), summing to 26 s.", "r²SCAN single point with band energies, 2 runs (6 atoms, 64 k-points, bands at 320 k-points): 5 to 15 s each on 16 vCPUs.", "BoltzTraP2, band interpolation and Boltzmann transport (6 atoms, 3 bands, 339 irreducible k-points): 5 s on 4 vCPUs (AMD EPYC).", "Together these used 7.4 vCPU-minutes."]}}